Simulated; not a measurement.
{"formula": "La3In4", "space_group": "Cmcm", "property": "electric field gradients and quadrupole couplings", "method": {"name": "r²SCAN", "program": "dft", "known_error": "In our tests on 74 crystals, 83 quadrupole couplings of various elements lay typically 10% from the measured ones, and within 25% four times in five, though small ones can be far off."}, "notes": ["The gradients are for atoms at rest. Vzz is the tensor's principal value of largest size. A coupling is the size of eQVzz/h, for the isotope's tabulated quadrupole moment Q (Stone, IAEA, INDC(NDS)-0833, 2021). A site's number counts its element's sites in the structure's order.", "Spin–orbit coupling is left out, which can move the gradients at and beside In. In our tests it moved some heavy elements' by next to nothing, and Bi's in Bi₂Se₃ by over half."], "caution": "Some of these results are doubtful; see the notes after them.", "structure": {"cell": {"a": 4.703, "b": 11.934, "c": 15.477}, "sites": [["La", "4c", 0, 0.0036, 0.25], ["La", "8f", 0, 0.2914, 0.0997], ["In", "4a", 0, 0, 0], ["In", "4c", 0, 0.7299, 0.25], ["In", "8f", 0, 0.4202, 0.602]], "relaxed_in": "r²SCAN", "starting_structure": "a calculated one from the Alexandria database"}, "values": {"sites": {"La1": {"Vzz_1e21_V_per_m2": -4.63, "asymmetry": 0.93, "isotope": "139La", "quadrupole_coupling_size_MHz": 23.1, "highest_NQR_line_MHz": 4.48}, "La2": {"Vzz_1e21_V_per_m2": 3.67, "asymmetry": 0.31, "isotope": "139La", "quadrupole_coupling_size_MHz": 18.3, "highest_NQR_line_MHz": 3.88}, "In1": {"Vzz_1e21_V_per_m2": -5.95, "asymmetry": 0.33, "Vzz_axis": "at 87° to its shortest bond (to In)", "isotope": "115In", "quadrupole_coupling_size_MHz": 111, "highest_NQR_line_MHz": 18.3}, "In2": {"Vzz_1e21_V_per_m2": -9.03, "asymmetry": 0.64, "Vzz_axis": "along a", "isotope": "115In", "quadrupole_coupling_size_MHz": 169, "highest_NQR_line_MHz": 27.2}, "In3": {"Vzz_1e21_V_per_m2": -15.0, "asymmetry": 0.07, "Vzz_axis": "at 84° to its shortest bond (to In)", "isotope": "115In", "quadrupole_coupling_size_MHz": 281, "highest_NQR_line_MHz": 46.8}}}, "ground_state": {"method": "r²SCAN", "program": "dft", "energy_above_hull_meV_per_atom": 66, "magnetic_order": "none"}, "notes_on_the_results": {"notes": ["By Löwdin's projections, In1's p orbital along the axis of Vzz holds 0.90 electrons, and the two across it 0.70 each on average; In2's p orbital along the axis of Vzz holds 0.92 electrons, and the two across it 0.75 each on average; In3's p orbital along the axis of Vzz holds 0.95 electrons, and the two across it 0.68 each on average. These counts move charge from anions to cations, so they compare only between sites with like neighbours, and to about 0.03 electron. In our tests such counts followed large changes of a gradient, but not always those of about 10%.", "At La1 and La2, a coarser mesh of k-points may change the gradient by up to a quarter, or by 0.04 × 10²¹ V/m² where it is small.", "Where the asymmetry is near 1, Vzz's sign and axis say little."]}, "run_times": {"this_property": ["r²SCAN single point with electric field gradients, 2 runs (14 atoms): 22 s (288 k-points) and 44 s (480 k-points) on 16 vCPUs (Intel Xeon).", "r²SCAN single point (14 atoms, 288 k-points): 28 s on 16 vCPUs (Intel Xeon).", "Together these used 25 vCPU-minutes."]}}